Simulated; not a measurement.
{"formula": "Ca2Sb2S5", "space_group": "P2_1/c", "property": "infrared spectrum", "method": {"name": "r²SCAN+rVV10, from the harmonic vibrations at Γ and the Born charges, with the response to a field in r²SCAN", "program": "dft", "known_error": "In our tests of r²SCAN on 200 measured infrared and Raman lines of 41 crystals, half of the frequencies were within 1.6% and nine in ten within 7%, soft ones worst, but no intensity was compared with a measurement."}, "notes": ["By symmetry, the optical modes are 27Ag + 27Bg, seen in Raman spectra alone; and 26Au + 25Bu, seen in infrared spectra alone.", "Only a few kinds of bond are examined in naming a mode's motion, so it may also stretch others.", "The lines are at their harmonic, transverse frequencies. Stability away from Γ wasn't calculated. Intensities are areas, averaged over directions and for a mole of the formula as it's written. A relative one has the largest as 100, and is null where symmetry forbids the line. Brackets give the direction of the field that is absorbed. Only the main shares of the kinetic energy are given.", "The values leave out spin–orbit coupling.", "The remaining notes are on the crystal's structure and ground state.", "The gap in r²SCAN+rVV10 is typically 20 to 30% too narrow, by our tests."], "values": {"infrared_active_lines": 51, "strongest_line_cm-1": 240, "its_intensity_km_per_mol": 702, "total_intensity_km_per_mol": 4236, "highest_polar_longitudinal_frequency_cm-1": 355, "lines": [{"frequency_cm-1": 36, "symmetry": "Ag", "relative_intensity": null, "raman_active": true, "kinetic_energy": "Sb 70%, S 21%", "motion": "turns Sb₂S₄ groups"}, {"frequency_cm-1": 41, "symmetry": "Au (∥ b)", "relative_intensity": 0, "raman_active": false, "kinetic_energy": "Sb 78%, S 18%", "motion": "shifts Sb₂S₄ groups"}, {"frequency_cm-1": 41, "symmetry": "Bg", "relative_intensity": null, "raman_active": true, "kinetic_energy": "Sb 53%, S 34%"}, {"frequency_cm-1": 47, "symmetry": "Ag", "relative_intensity": null, "raman_active": true, "kinetic_energy": "Sb 59%, S 31%", "motion": "shifts SbS₃ groups"}, {"frequency_cm-1": 47, "symmetry": "Bu (⊥ b)", "relative_intensity": 3, "raman_active": false, "kinetic_energy": "Sb 64%, S 26%"}, {"frequency_cm-1": 53, "symmetry": "Au (∥ b)", "relative_intensity": 0, "raman_active": false, "kinetic_energy": "Sb 68%, S 24%"}, {"frequency_cm-1": 54, "symmetry": "Ag", "relative_intensity": null, "raman_active": true, "kinetic_energy": "Sb 56%, S 27%, Ca 17%"}, {"frequency_cm-1": 60, "symmetry": "Bu (⊥ b)", "relative_intensity": 0, "raman_active": false, "kinetic_energy": "Sb 61%, S 28%", "motion": "shifts SbS₃ groups"}, {"frequency_cm-1": 60, "symmetry": "Au (∥ b)", "relative_intensity": 0, "raman_active": false, "kinetic_energy": "Sb 68%, S 25%"}, {"frequency_cm-1": 65, "symmetry": "Ag", "relative_intensity": null, "raman_active": true, "kinetic_energy": "Ca 39%, S 37%, Sb 24%"}, {"frequency_cm-1": 67, "symmetry": "Bg", "relative_intensity": null, "raman_active": true, "kinetic_energy": "Sb 63%, S 29%", "motion": "shifts SbS₃ groups"}, {"frequency_cm-1": 68, "symmetry": "Bu (⊥ b)", "relative_intensity": 2, "raman_active": false, "kinetic_energy": "Sb 55%, S 34%"}, {"frequency_cm-1": 71, "symmetry": "Bg", "relative_intensity": null, "raman_active": true, "kinetic_energy": "Sb 80%, S 16%"}, {"frequency_cm-1": 72, "symmetry": "Bu (⊥ b)", "relative_intensity": 1, "raman_active": false, "kinetic_energy": "Sb 70%, S 26%", "motion": "shifts Sb₂S₄ groups"}, {"frequency_cm-1": 76, "symmetry": "Bg", "relative_intensity": null, "raman_active": true, "kinetic_energy": "Sb 73%, S 18%", "motion": "turns Sb₂S₄ groups"}, {"frequency_cm-1": 77, "symmetry": "Ag", "relative_intensity": null, "raman_active": true, "kinetic_energy": "Sb 57%, S 29%", "motion": "turns Sb₂S₄ groups"}, {"frequency_cm-1": 82, "symmetry": "Ag", "relative_intensity": null, "raman_active": true, "kinetic_energy": "Sb 75%, S 21%", "motion": "shifts SbS₃ groups"}, {"frequency_cm-1": 87, "symmetry": "Au (∥ b)", "relative_intensity": 0, "raman_active": false, "kinetic_energy": "Sb 45%, S 39%, Ca 17%"}, {"frequency_cm-1": 88, "symmetry": "Bu (⊥ b)", "relative_intensity": 6, "raman_active": false, "kinetic_energy": "Sb 50%, S 34%, Ca 16%"}, {"frequency_cm-1": 88, "symmetry": "Bg", "relative_intensity": null, "raman_active": true, "kinetic_energy": "Sb 41%, S 32%, Ca 27%"}, {"frequency_cm-1": 91, "symmetry": "Au (∥ b)", "relative_intensity": 0, "raman_active": false, "kinetic_energy": "Sb 70%, S 24%"}, {"frequency_cm-1": 98, "symmetry": "Au (∥ b)", "relative_intensity": 0, "raman_active": false, "kinetic_energy": "Sb 45%, S 30%, Ca 25%"}, {"frequency_cm-1": 100, "symmetry": "Bu (⊥ b)", "relative_intensity": 3, "raman_active": false, "kinetic_energy": "Ca 49%, S 37%"}, {"frequency_cm-1": 100, "symmetry": "Ag", "relative_intensity": null, "raman_active": true, "kinetic_energy": "Ca 46%, S 32%, Sb 23%"}, {"frequency_cm-1": 100, "symmetry": "Bg", "relative_intensity": null, "raman_active": true, "kinetic_energy": "Sb 67%, S 26%", "motion": "shifts SbS₃ groups"}, {"frequency_cm-1": 108, "symmetry": "Ag", "relative_intensity": null, "raman_active": true, "kinetic_energy": "S 65%, Ca 20%, Sb 15%"}, {"frequency_cm-1": 112, "symmetry": "Au (∥ b)", "relative_intensity": 2, "raman_active": false, "kinetic_energy": "S 56%, Ca 33%"}, {"frequency_cm-1": 112, "symmetry": "Bg", "relative_intensity": null, "raman_active": true, "kinetic_energy": "Ca 51%, S 32%, Sb 17%"}, {"frequency_cm-1": 113, "symmetry": "Ag", "relative_intensity": null, "raman_active": true, "kinetic_energy": "Sb 52%, S 31%, Ca 18%"}, {"frequency_cm-1": 114, "symmetry": "Bu (⊥ b)", "relative_intensity": 2, "raman_active": false, "kinetic_energy": "Ca 53%, S 30%, Sb 17%"}, {"frequency_cm-1": 119, "symmetry": "Bg", "relative_intensity": null, "raman_active": true, "kinetic_energy": "Ca 54%, Sb 23%, S 23%"}, {"frequency_cm-1": 121, "symmetry": "Ag", "relative_intensity": null, "raman_active": true, "kinetic_energy": "Ca 45%, S 34%, Sb 21%"}, {"frequency_cm-1": 122, "symmetry": "Bu (⊥ b)", "relative_intensity": 5, "raman_active": false, "kinetic_energy": "S 45%, Ca 43%"}, {"frequency_cm-1": 124, "symmetry": "Au (∥ b)", "relative_intensity": 0, "raman_active": false, "kinetic_energy": "S 45%, Ca 35%, Sb 20%"}, {"frequency_cm-1": 128, "symmetry": "Ag", "relative_intensity": null, "raman_active": true, "kinetic_energy": "Ca 56%, S 32%"}, {"frequency_cm-1": 129, "symmetry": "Bg", "relative_intensity": null, "raman_active": true, "kinetic_energy": "Sb 49%, S 35%, Ca 16%"}, {"frequency_cm-1": 131, "symmetry": "Bg", "relative_intensity": null, "raman_active": true, "kinetic_energy": "Ca 56%, S 28%, Sb 16%"}, {"frequency_cm-1": 132, "symmetry": "Au (∥ b)", "relative_intensity": 2, "raman_active": false, "kinetic_energy": "S 86%", "motion": "turns SbS₃ groups"}, {"frequency_cm-1": 139, "symmetry": "Bu (⊥ b)", "relative_intensity": 7, "raman_active": false, "kinetic_energy": "Ca 61%, S 31%"}, {"frequency_cm-1": 143, "symmetry": "Au (∥ b)", "relative_intensity": 0, "raman_active": false, "kinetic_energy": "Ca 62%, S 29%"}, {"frequency_cm-1": 144, "symmetry": "Bu (⊥ b)", "relative_intensity": 11, "raman_active": false, "kinetic_energy": "S 51%, Ca 34%, Sb 15%"}, {"frequency_cm-1": 149, "symmetry": "Bg", "relative_intensity": null, "raman_active": true, "kinetic_energy": "S 82%"}, {"frequency_cm-1": 150, "symmetry": "Ag", "relative_intensity": null, "raman_active": true, "kinetic_energy": "S 53%, Ca 41%"}, {"frequency_cm-1": 155, "symmetry": "Bu (⊥ b)", "relative_intensity": 22, "raman_active": false, "kinetic_energy": "S 69%, Ca 26%"}, {"frequency_cm-1": 157, "symmetry": "Au (∥ b)", "relative_intensity": 0, "raman_active": false, "kinetic_energy": "S 50%, Ca 47%"}, {"frequency_cm-1": 160, "symmetry": "Bg", "relative_intensity": null, "raman_active": true, "kinetic_energy": "S 74%, Ca 19%"}, {"frequency_cm-1": 166, "symmetry": "Ag", "relative_intensity": null, "raman_active": true, "kinetic_energy": "S 81%, Ca 16%"}, {"frequency_cm-1": 167, "symmetry": "Bu (⊥ b)", "relative_intensity": 13, "raman_active": false, "kinetic_energy": "S 53%, Ca 38%"}, {"frequency_cm-1": 169, "symmetry": "Au (∥ b)", "relative_intensity": 0, "raman_active": false, "kinetic_energy": "Ca 49%, S 47%"}, {"frequency_cm-1": 171, "symmetry": "Ag", "relative_intensity": null, "raman_active": true, "kinetic_energy": "Ca 56%, Sb 25%, S 20%"}, {"frequency_cm-1": 178, "symmetry": "Ag", "relative_intensity": null, "raman_active": true, "kinetic_energy": "S 80%, Ca 17%"}, {"frequency_cm-1": 182, "symmetry": "Bu (⊥ b)", "relative_intensity": 3, "raman_active": false, "kinetic_energy": "S 69%, Ca 23%"}, {"frequency_cm-1": 189, "symmetry": "Au (∥ b)", "relative_intensity": 3, "raman_active": false, "kinetic_energy": "Ca 71%, S 28%"}, {"frequency_cm-1": 191, "symmetry": "Bg", "relative_intensity": null, "raman_active": true, "kinetic_energy": "S 68%, Ca 22%"}, {"frequency_cm-1": 192, "symmetry": "Bg", "relative_intensity": null, "raman_active": true, "kinetic_energy": "S 52%, Ca 45%"}, {"frequency_cm-1": 193, "symmetry": "Au (∥ b)", "relative_intensity": 2, "raman_active": false, "kinetic_energy": "Ca 49%, S 43%"}, {"frequency_cm-1": 197, "symmetry": "Ag", "relative_intensity": null, "raman_active": true, "kinetic_energy": "S 74%, Ca 17%"}, {"frequency_cm-1": 197, "symmetry": "Bg", "relative_intensity": null, "raman_active": true, "kinetic_energy": "Ca 59%, S 39%"}, {"frequency_cm-1": 202, "symmetry": "Bg", "relative_intensity": null, "raman_active": true, "kinetic_energy": "Ca 61%, S 38%"}, {"frequency_cm-1": 208, "symmetry": "Au (∥ b)", "relative_intensity": 1, "raman_active": false, "kinetic_energy": "S 54%, Ca 42%"}, {"frequency_cm-1": 220, "symmetry": "Bu (⊥ b)", "relative_intensity": 45, "raman_active": false, "kinetic_energy": "S 68%, Ca 26%"}, {"frequency_cm-1": 227, "symmetry": "Au (∥ b)", "relative_intensity": 8, "raman_active": false, "kinetic_energy": "S 76%, Ca 23%", "motion": "turns SbS₃ groups"}, {"frequency_cm-1": 228, "symmetry": "Ag", "relative_intensity": null, "raman_active": true, "kinetic_energy": "S 65%, Ca 34%"}, {"frequency_cm-1": 229, "symmetry": "Bu (⊥ b)", "relative_intensity": 33, "raman_active": false, "kinetic_energy": "S 64%, Ca 34%"}, {"frequency_cm-1": 230, "symmetry": "Bg", "relative_intensity": null, "raman_active": true, "kinetic_energy": "S 77%, Ca 19%"}, {"frequency_cm-1": 234, "symmetry": "Ag", "relative_intensity": null, "raman_active": true, "kinetic_energy": "S 67%, Ca 31%"}, {"frequency_cm-1": 236, "symmetry": "Bu (⊥ b)", "relative_intensity": 12, "raman_active": false, "kinetic_energy": "S 67%, Ca 32%"}, {"frequency_cm-1": 236, "symmetry": "Au (∥ b)", "relative_intensity": 6, "raman_active": false, "kinetic_energy": "S 93%", "motion": "bends Sb₂S₄ groups"}, {"frequency_cm-1": 237, "symmetry": "Bg", "relative_intensity": null, "raman_active": true, "kinetic_energy": "S 74%, Ca 22%"}, {"frequency_cm-1": 238, "symmetry": "Au (∥ b)", "relative_intensity": 32, "raman_active": false, "kinetic_energy": "S 62%, Ca 35%"}, {"frequency_cm-1": 240, "symmetry": "Bu (⊥ b)", "relative_intensity": 100, "raman_active": false, "kinetic_energy": "S 67%, Ca 22%"}, {"frequency_cm-1": 240, "symmetry": "Au (∥ b)", "relative_intensity": 47, "raman_active": false, "kinetic_energy": "S 68%, Ca 27%"}, {"frequency_cm-1": 241, "symmetry": "Ag", "relative_intensity": null, "raman_active": true, "kinetic_energy": "S 54%, Ca 40%"}, {"frequency_cm-1": 243, "symmetry": "Bg", "relative_intensity": null, "raman_active": true, "kinetic_energy": "S 82%"}, {"frequency_cm-1": 245, "symmetry": "Ag", "relative_intensity": null, "raman_active": true, "kinetic_energy": "S 63%, Ca 33%"}, {"frequency_cm-1": 245, "symmetry": "Bu (⊥ b)", "relative_intensity": 45, "raman_active": false, "kinetic_energy": "S 64%, Ca 29%"}, {"frequency_cm-1": 246, "symmetry": "Bg", "relative_intensity": null, "raman_active": true, "kinetic_energy": "S 62%, Ca 33%"}, {"frequency_cm-1": 251, "symmetry": "Bg", "relative_intensity": null, "raman_active": true, "kinetic_energy": "S 56%, Ca 37%"}, {"frequency_cm-1": 252, "symmetry": "Bu (⊥ b)", "relative_intensity": 20, "raman_active": false, "kinetic_energy": "S 71%, Ca 20%"}, {"frequency_cm-1": 252, "symmetry": "Ag", "relative_intensity": null, "raman_active": true, "kinetic_energy": "S 73%, Ca 20%"}, {"frequency_cm-1": 253, "symmetry": "Au (∥ b)", "relative_intensity": 3, "raman_active": false, "kinetic_energy": "S 65%, Ca 25%"}, {"frequency_cm-1": 261, "symmetry": "Bu (⊥ b)", "relative_intensity": 38, "raman_active": false, "kinetic_energy": "S 82%", "motion": "stretches Sb–S"}, {"frequency_cm-1": 262, "symmetry": "Bu (⊥ b)", "relative_intensity": 2, "raman_active": false, "kinetic_energy": "S 83%", "motion": "stretches Sb–S"}, {"frequency_cm-1": 262, "symmetry": "Ag", "relative_intensity": null, "raman_active": true, "kinetic_energy": "S 80%, Sb 17%", "motion": "stretches Sb–S antisymmetrically"}, {"frequency_cm-1": 265, "symmetry": "Au (∥ b)", "relative_intensity": 28, "raman_active": false, "kinetic_energy": "S 83%, Sb 15%", "motion": "stretches Sb–S"}, {"frequency_cm-1": 274, "symmetry": "Bu (⊥ b)", "relative_intensity": 18, "raman_active": false, "kinetic_energy": "S 81%", "motion": "stretches Sb–S antisymmetrically"}, {"frequency_cm-1": 275, "symmetry": "Bg", "relative_intensity": null, "raman_active": true, "kinetic_energy": "S 83%", "motion": "stretches Sb–S"}, {"frequency_cm-1": 276, "symmetry": "Ag", "relative_intensity": null, "raman_active": true, "kinetic_energy": "S 89%", "motion": "stretches Sb–S antisymmetrically"}, {"frequency_cm-1": 279, "symmetry": "Ag", "relative_intensity": null, "raman_active": true, "kinetic_energy": "S 85%", "motion": "stretches Sb–S"}, {"frequency_cm-1": 281, "symmetry": "Au (∥ b)", "relative_intensity": 22, "raman_active": false, "kinetic_energy": "S 81%, Sb 16%", "motion": "stretches Sb–S"}, {"frequency_cm-1": 284, "symmetry": "Bg", "relative_intensity": null, "raman_active": true, "kinetic_energy": "S 94%", "motion": "stretches Sb–S antisymmetrically"}, {"frequency_cm-1": 290, "symmetry": "Au (∥ b)", "relative_intensity": 3, "raman_active": false, "kinetic_energy": "S 86%", "motion": "stretches Sb–S"}, {"frequency_cm-1": 292, "symmetry": "Bg", "relative_intensity": null, "raman_active": true, "kinetic_energy": "S 87%", "motion": "stretches Sb–S symmetrically"}, {"frequency_cm-1": 299, "symmetry": "Bg", "relative_intensity": null, "raman_active": true, "kinetic_energy": "S 84%, Sb 15%", "motion": "stretches Sb–S antisymmetrically"}, {"frequency_cm-1": 301, "symmetry": "Ag", "relative_intensity": null, "raman_active": true, "kinetic_energy": "S 88%", "motion": "stretches Sb–S symmetrically"}, {"frequency_cm-1": 303, "symmetry": "Bu (⊥ b)", "relative_intensity": 31, "raman_active": false, "kinetic_energy": "S 83%", "motion": "stretches Sb–S"}, {"frequency_cm-1": 314, "symmetry": "Au (∥ b)", "relative_intensity": 0, "raman_active": false, "kinetic_energy": "S 82%, Sb 18%", "motion": "stretches Sb–S"}, {"frequency_cm-1": 326, "symmetry": "Bu (⊥ b)", "relative_intensity": 0, "raman_active": false, "kinetic_energy": "S 85%", "motion": "stretches Sb–S"}, {"frequency_cm-1": 330, "symmetry": "Au (∥ b)", "relative_intensity": 0, "raman_active": false, "kinetic_energy": "S 87%", "motion": "stretches Sb–S"}, {"frequency_cm-1": 333, "symmetry": "Ag", "relative_intensity": null, "raman_active": true, "kinetic_energy": "S 89%", "motion": "stretches Sb–S"}, {"frequency_cm-1": 334, "symmetry": "Bg", "relative_intensity": null, "raman_active": true, "kinetic_energy": "S 86%", "motion": "stretches Sb–S"}, {"frequency_cm-1": 336, "symmetry": "Bg", "relative_intensity": null, "raman_active": true, "kinetic_energy": "S 86%", "motion": "stretches Sb–S"}, {"frequency_cm-1": 339, "symmetry": "Au (∥ b)", "relative_intensity": 11, "raman_active": false, "kinetic_energy": "S 85%", "motion": "stretches Sb–S"}, {"frequency_cm-1": 347, "symmetry": "Bu (⊥ b)", "relative_intensity": 5, "raman_active": false, "kinetic_energy": "S 87%", "motion": "stretches Sb–S"}, {"frequency_cm-1": 351, "symmetry": "Ag", "relative_intensity": null, "raman_active": true, "kinetic_energy": "S 82%", "motion": "stretches Sb–S"}]}, "structure": {"cell": {"a": 15.04, "b": 5.689, "c": 11.33, "beta": 111.17}, "sites": [["Ca", "4e", 0.1059, 0.2211, 0.3068], ["Ca", "4e", 0.3342, 0.231, 0.1672], ["Sb", "4e", 0.124, 0.7421, 0.5721], ["Sb", "4e", 0.3846, 0.6596, 0.9467], ["S", "4e", 0.0976, 0.7225, 0.2754], ["S", "4e", 0.1209, 0.191, 0.0633], ["S", "4e", 0.2983, 0.7309, 0.1581], ["S", "4e", 0.3044, 0.2206, 0.4033], ["S", "4e", 0.4998, 0.0111, 0.6534]], "relaxed_in": "r²SCAN+rVV10", "starting_structure": "a measured one from the Crystallography Open Database"}, "ground_state": {"method": "r²SCAN+rVV10", "program": "dft", "energy_above_hull_meV_per_atom": 1, "magnetic_order": "none"}, "notes_on_the_results": {"notes": ["The Born charges, as means over directions and each element's atoms, are 2.47 for Ca, 3.28 for Sb and −2.30 for S. A line's dipole needn't follow from the mean Born charges, since their principal values run from 1.93 to 3.08 for Ca, from 1.88 to 4.25 for Sb and from −4.02 to −0.86 for S."]}, "run_times": {"this_property": ["r²SCAN+rVV10 finite-difference Γ-point phonons with their ground state (36 atoms, 18 k-points): 18 min on 16 vCPUs (Intel Xeon 6975P-C).", "r²SCAN DFPT permittivity and Born charges with their ground state (36 atoms, 18 k-points, 240-point k-mesh for the density and further k-points of its own for the field's response): 29 s on one H100 GPU.", "Together these used 4.9 vCPU-hours and 29 s of an H100."]}}